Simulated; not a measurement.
{"material": "amorphous Ta₅₀Ir₅₀", "nominal_atomic_percent": {"Ir": 50, "Ta": 50}, "how_its_cells_were_made": "The learned potential PET-MAD-S 1.6 cooled 6 melts of about 100 atoms (starting temperature 2700 to 3200 K) at 21 to 25 K/ps, with its pressure corrected to DFT's, to 45% of their starting temperature, and then to 300 K in a few ps. VASP, in r²SCAN at one k-point, without spin, then relaxed each glass's atoms and volume at 0 K. So fast a quench leaves more disorder than a real glass has, and the composition may really crystallise or unmix.", "cell": "Number 6 of 6. One cell's values scatter about the glass's.", "atoms_in_the_cell": {"Ir": 50, "Ta": 50}, "structure": {"method": "A learned potential's quench, relaxed in r²SCAN by VASP.", "cubic_cell_side_angstrom": 11.857, "positions_angstrom": {"Ir": [[1.15, 1.89, 1.58], [8.89, 4.37, 2.6], [9.92, 5.16, 7.55], [8.33, 5.4, 5.16], [0.45, 10.0, 8.12], [9.22, 9.24, 7.97], [7.7, 6.93, 7.46], [6.55, 6.62, 11.16], [3.21, 5.54, 10.03], [4.42, 7.34, 0.73], [10.26, 0.02, 3.84], [10.1, 3.72, 9.97], [0.32, 6.51, 4.11], [6.92, 4.12, 0.37], [1.94, 0.87, 7.26], [5.47, 0.76, 10.42], [11.41, 7.48, 8.32], [0.82, 8.4, 6.01], [2.7, 0.02, 4.85], [9.24, 7.46, 10.1], [2.34, 3.06, 9.39], [11.37, 0.76, 8.15], [4.94, 10.42, 8.83], [11.18, 3.92, 0.59], [3.34, 1.88, 11.82], [8.04, 1.22, 2.45], [4.86, 8.22, 7.27], [7.17, 1.34, 6.78], [2.43, 9.38, 3.95], [2.44, 9.78, 10.16], [3.39, 2.43, 5.79], [3.14, 4.73, 7.45], [7.19, 8.91, 3.57], [6.13, 11.04, 2.22], [4.73, 5.76, 3.75], [2.33, 4.75, 4.9], [11.74, 11.2, 10.31], [7.23, 4.18, 7.27], [11.6, 10.02, 1.0], [10.8, 1.93, 5.64], [6.35, 3.55, 3.1], [0.86, 4.25, 2.76], [9.92, 8.05, 0.86], [9.42, 9.54, 5.0], [5.0, 10.27, 5.01], [1.87, 7.0, 11.67], [4.49, 8.01, 10.07], [4.4, 4.62, 1.16], [4.97, 2.69, 8.1], [9.52, 0.89, 10.05]], "Ta": [[7.38, 11.52, 8.9], [11.53, 8.91, 3.5], [5.65, 1.79, 1.11], [4.7, 8.72, 2.73], [3.6, 11.65, 2.32], [9.45, 11.54, 6.85], [9.13, 5.69, 0.27], [1.72, 11.63, 0.1], [0.03, 8.47, 10.7], [0.8, 5.81, 6.72], [8.85, 2.59, 0.24], [7.28, 2.38, 9.55], [7.46, 11.7, 0.02], [3.0, 0.42, 9.46], [5.33, 1.31, 4.11], [2.57, 6.33, 2.55], [6.96, 8.59, 9.43], [10.49, 0.46, 0.8], [4.94, 3.72, 10.51], [4.82, 0.29, 6.91], [0.78, 11.59, 2.92], [0.27, 5.35, 9.71], [2.04, 4.22, 0.24], [2.28, 7.63, 8.52], [9.13, 7.13, 3.18], [2.83, 10.02, 6.88], [7.9, 5.08, 9.57], [2.17, 9.17, 1.36], [7.0, 9.67, 6.63], [3.23, 7.29, 5.43], [5.24, 4.08, 5.62], [0.25, 11.09, 5.76], [7.29, 8.59, 0.75], [9.03, 10.32, 2.18], [10.64, 2.44, 2.81], [11.83, 6.38, 1.39], [10.05, 7.36, 6.02], [0.36, 3.23, 7.67], [9.39, 10.07, 10.78], [6.63, 6.15, 2.13], [0.29, 2.09, 10.61], [4.63, 10.29, 11.7], [1.15, 2.27, 4.55], [8.21, 2.62, 4.75], [6.32, 7.19, 5.19], [5.24, 5.89, 8.3], [7.53, 11.52, 4.53], [9.39, 2.58, 7.73], [3.41, 3.04, 2.89], [10.73, 4.52, 4.89]]}}, "density": {"method": "The volume that VASP's r²SCAN gave after the learned potential's quench.", "known_error": "Against 31 measured amorphous metals it was 3% high on average, and its root-mean-square error in a change was 9%.", "g_per_cm3": 18.6}, "resistivity": {"method": "Calculated by the Kubo–Greenwood formula, in r²SCAN without spin, by our plane-wave PAW DFT code, at 500 eV on a shifted 3×3×3 mesh. The formula's delta function is broadened to a half-width of 0.1 eV at 1/e of its height. The conductivity is averaged over the axes. The structure is VASP's relaxed one, with no thermal motion, so the temperature enters only by the Fermi function. Spin–orbit coupling, localisation beyond the cell, and a real sample's impurities, voids and surfaces are left out.", "known_error": "It narrowly missed our bar on 93 measured amorphous metals with under 40% of Mn, Fe and Co. It was about 10% low on average, and the root-mean-square error of the logarithm was 26% (32% among films), against 53% for one constant. By a split made afterwards, the 71 that are based on transition metals give 21% against 28%, with 83% of clearly different pairs in the right order, where our bar is 85%. All ten that measure over 300 µΩ cm came out at 0.4 to 0.7 of that. Only one of the 93 held nitrogen, and none was a boride or phosphide of an early transition metal.", "at_300_k_microohm_cm": 214.0, "at_other_broadenings_microohm_cm": {"0.05 eV": 227.0, "0.2 eV": 208.0, "0.4 eV": 189.0}, "notes_on_the_results": {"cautions": ["The ten checked alloys that were calculated at over 200 µΩ cm came out at 0.5 to 1.4 of their measured values, and mostly too low."]}}, "density_of_states": {"method": "Our sums over the same levels, in r²SCAN without spin, by our plane-wave PAW DFT code, each broadened by exp(−x²/s²) with s = 0.15 eV, and counting both spins.", "known_error": "It wasn't checked against measurements. A measured Sommerfeld coefficient is larger than the bare one, by the electrons' coupling to vibrations and spins.", "at_the_fermi_level_per_ev_and_atom": 0.59}, "run_times": ["r²SCAN ground state and Kubo–Greenwood sums in our DFT code (100 atoms): 382 s on 16 vCPUs (AMD EPYC)."]}